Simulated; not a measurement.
{"material": "amorphous Si₅₄La₄₀Zr₆ oxide", "nominal_atomic_percent": {"La": 14.29, "O": 64.29, "Si": 19.29, "Zr": 2.14}, "how_its_cells_were_made": "The learned potential PET-MAD-S 1.6 cooled 6 melts of about 98 atoms (starting temperature 3700 to 4100 K) at 82 to 91 K/ps, with its pressure corrected to DFT's, to 45% of their starting temperature, and then to 300 K in a few ps. VASP, in r²SCAN+rVV10 without spin, then relaxed each glass's atoms and volume at 0 K. Springs kept the hot anions from pairing. So fast a quench leaves more disorder than a real glass has, and the composition may really crystallise or unmix.", "cell": "Number 3 of 6. One cell's values scatter about the glass's.", "atoms_in_the_cell": {"La": 14, "O": 63, "Si": 19, "Zr": 2}, "structure": {"method": "A learned potential's quench, last relaxed in r²SCAN+rVV10 by our DFT code.", "cubic_cell_side_angstrom": 11.091, "positions_angstrom": {"La": [[10.48, 8.43, 1.29], [6.64, 1.2, 5.29], [10.18, 1.53, 4.63], [0.75, 9.18, 4.95], [1.0, 7.22, 8.98], [8.13, 6.01, 8.56], [8.56, 1.63, 9.47], [7.77, 8.39, 4.7], [2.98, 4.67, 0.29], [3.28, 5.52, 4.69], [7.6, 2.89, 1.86], [6.39, 9.32, 0.2], [1.12, 0.16, 8.88], [4.39, 9.58, 3.71]], "O": [[6.89, 3.13, 10.36], [10.98, 9.27, 10.06], [5.48, 0.52, 9.94], [10.76, 1.02, 10.75], [6.11, 10.1, 4.97], [4.3, 2.86, 9.52], [2.25, 1.97, 7.4], [4.6, 7.96, 7.1], [5.07, 5.01, 10.79], [3.91, 7.65, 1.76], [4.44, 2.12, 0.78], [8.42, 2.74, 5.66], [4.94, 10.72, 1.57], [10.21, 7.53, 5.37], [7.31, 9.61, 2.43], [11.07, 9.93, 7.06], [3.22, 4.47, 6.95], [10.0, 1.08, 7.59], [8.59, 8.66, 10.76], [9.98, 3.12, 2.95], [10.7, 5.54, 1.37], [1.56, 8.45, 2.76], [2.35, 7.4, 5.88], [8.79, 7.28, 2.49], [6.92, 0.93, 7.75], [9.2, 5.26, 6.18], [4.95, 2.61, 6.78], [0.73, 2.85, 9.43], [0.32, 5.37, 4.5], [8.85, 10.19, 8.57], [8.74, 3.67, 8.17], [6.4, 6.99, 1.43], [8.88, 10.55, 5.73], [5.78, 4.56, 8.27], [3.05, 9.75, 5.64], [6.01, 9.64, 8.53], [3.57, 1.36, 5.16], [5.67, 1.82, 3.04], [5.32, 5.0, 5.64], [9.79, 3.39, 0.04], [9.68, 7.73, 8.43], [2.84, 0.69, 10.25], [10.31, 5.64, 9.8], [0.49, 5.76, 7.1], [9.86, 10.25, 2.6], [7.19, 7.72, 6.9], [8.01, 0.44, 0.79], [1.18, 0.5, 4.39], [3.14, 0.91, 2.74], [1.87, 3.05, 3.86], [2.38, 8.98, 8.12], [2.06, 5.83, 2.41], [10.88, 3.28, 6.47], [1.13, 3.14, 0.98], [2.08, 5.16, 9.31], [4.31, 0.3, 7.52], [7.49, 4.95, 2.73], [4.55, 5.2, 2.57], [5.39, 7.43, 3.84], [6.26, 7.32, 9.3], [8.18, 0.99, 3.35], [8.32, 5.59, 0.34], [1.65, 7.35, 0.33]], "Si": [[3.66, 1.59, 6.76], [9.3, 3.66, 6.66], [5.13, 6.66, 2.42], [3.13, 8.56, 6.76], [8.36, 10.85, 2.26], [9.63, 10.66, 7.16], [4.61, 1.13, 2.06], [9.5, 8.95, 9.44], [9.86, 5.05, 0.09], [4.19, 1.47, 10.38], [5.6, 3.91, 9.79], [5.7, 0.11, 8.35], [2.26, 7.34, 1.81], [4.86, 4.25, 6.94], [2.37, 1.52, 4.04], [10.63, 6.02, 5.77], [0.16, 2.53, 10.92], [7.82, 6.2, 1.81], [6.0, 8.11, 7.92]], "Zr": [[1.38, 3.95, 7.84], [0.42, 4.29, 2.8]]}}, "density": {"method": "The volume that VASP's r²SCAN+rVV10 gave after the learned potential's quench.", "known_error": "It was 4% from the measured density (root mean square) in 45 oxide glasses and dense films.", "g_per_cm3": 4.47}, "thermal_conductivity": {"method": "Calculated by the harmonic theory of Allen and Feldman, in r²SCAN+rVV10 without spin, by our plane-wave PAW DFT code. That relaxed the cell's atoms again at its volume, to 0.003 eV/Å, and found its force constants by perturbation theory, at 500 eV and Γ. They were interpolated to 4×4×4 wavevectors, with the long-ranged forces of the Born charges. A mode's diffusivity sums its couplings to the others by the heat flux, and we gave that sum's delta function a Gaussian's standard deviation of 1.2 meV, which is four spacings of the lower half of the modes. The modes have Bose–Einstein statistics, and the structure is frozen at every temperature. Anharmonicity, the long free paths of sound waves, any electrons' heat and a film's interfaces are left out.", "known_error": "It usually reads low, and it failed its check on films. For about 55 bulk oxide glasses at room temperature, it gave a median 0.8 of the measured value, and 0.65 to 1.1 for eight in ten. About a quarter of those were measured as diffusivities, which we multiplied by our own heat capacities. For 19 oxide and nitride films the median was 0.8 too, but that range was 0.5 to 1.6, and it predicted the changes between one laboratory's films no better than assuming none. In–Zn and In–Ga–Zn oxides read 0.45 to 0.75, and no oxide of Hf or Zr could be checked. Other temperatures are nearly unchecked, and the cold values can be much lower still, as Si₃N₄'s was at 100 K.", "cautions": ["Some of these results are doubtful; see the notes after them."], "at_300_k_w_per_m_k": 0.637, "along_x_y_and_z_at_300_k_w_per_m_k": [0.628, 0.602, 0.681], "by_temperature_w_per_m_k": {"100 K": 0.354, "150 K": 0.463, "200 K": 0.539, "250 K": 0.595, "300 K": 0.637, "400 K": 0.694, "500 K": 0.729, "600 K": 0.752}, "notes_on_the_results": {"cautions": ["In this cell, some interpolated modes away from Γ are imaginary, and are left out."]}}, "dielectric_response": {"method": "Perturbation theory in r²SCAN+rVV10 by our DFT code, on a shifted 2×2×2 mesh, with the ions' part from the harmonic modes at Γ. One soft mode can dominate that part in a cell.", "known_error": "These weren't themselves checked against measurements. In 356 oxide cells both constants were a median 2% above those of a method in VASP, whose static constant erred by about 25% against measured oxides. That one was 1.6 to 1.8 times too high for five of nine films with much La or Zr, and only 0.4 to 0.6 of the four highest measured constants, those of Nb₂O₅, SrTa₂O₆, LaLuO₃ and a bismuth borate.", "electronic_dielectric_constant": 3.24, "static_dielectric_constant": 18.7, "mean_born_charges_e": {"La": 4.05, "O": -2.02, "Si": 3.19, "Zr": 4.85}}, "run_times": ["r²SCAN+rVV10 relaxation, perturbation theory with a field and Allen–Feldman sums in our DFT code (98 atoms): 517 s on 16 vCPUs (AMD EPYC)."]}